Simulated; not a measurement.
{"material": "monolayer SnS on Ru(10-10)", "family": "contacts to monolayer semiconductors", "design": {"channel": "SnS", "contact": "Ru", "face": "(10-10)"}, "system": "monolayer SnS on Ru(10-10)", "channel": "SnS", "contact": "Ru", "contact_structure": "hcp", "contact_face": "(10-10)", "method": "One unstrained sheet on a slab of the contact, relaxed in r²SCAN+rVV10 by our DFT code, with 0.1 eV of Gaussian smearing, from a structure that the learned potential PET-MAD had chosen and relaxed. The free sheet's HSE06 band edges, with spin–orbit shifts from r²SCAN in VASP, are placed by the electrostatic potential at the sheet's innermost atoms. The values are the cells' weighted mean.", "check_against_measurements": {"summary": "Against published spectra of 18 monolayers on clean conductors (such as those of Bruix et al.), hole barriers were 0.20 eV off (root mean square, and 0.64 at worst), and the change from one channel to another 0.13 eV off, while three monolayer transistors' electron barriers (Xing et al. and Liu et al.) were 0.16 to 0.63 eV under the calculated ones. The change from one contact to another is much less sure: in those spectra it was 0.23 eV off, no better than predicting no change (0.20), and in devices, mostly of thicker flakes that were calculated as one sheet, it was 0.34 eV off against 0.42, a gain that rests on one laboratory's series, with only 5 of 14 large calculated changes measured at half their size or more. One more measured contact gave no result, as its relaxation didn't settle. A later comparison, with one spectrum each of MoSSe, WSSe, PtTe₂, phosphorene, arsenene and PbI₂ (such as that of Sakano et al.), was worse: their hole barriers were 0.38 eV off (0.73 for phosphorene), and a change of channel 0.41 eV, against 0.73 for predicting none. Beyond those, only the dichalcogenides of Mo and W, PtSe₂, InSe and GaSe were compared. The other properties, the metallic compounds and most of the other contacts weren't.", "properties": {"electron barrier": {"bar": "missed, with an error of 0.23 eV in a change of contact in spectra, against 0.20 for predicting no change, though it met the bar in devices and, over all the spectra, for a change of channel", "least_change_taken_as_resolved": "0.45 eV"}, "hole barrier": {"bar": "missed, with an error of 0.23 eV in a change of contact in spectra, against 0.20 for predicting no change, though it met the bar in devices and, over all the spectra, for a change of channel", "least_change_taken_as_resolved": "0.45 eV"}}, "failed": {"a barrier's change between two contacts, against spectra": "an error in a change of 0.23 eV, against a bar of 0.40 and 0.20 for predicting no change, though it beat that against devices"}}, "limits": "This is an ideal, clean and static contact to an undoped sheet, unlike a metal that is evaporated straight onto one. The free sheet's edges are moved rigidly, which leaves out the contact's screening of the gap and the mixing of their states. Barriers read from transistors can be far lower. Only pure Fe, Co and Ni have spin, and no charge density wave is looked for, though a contact's free top layer can relax into one. The sheet can shift one thin slab's work function by up to about 0.3 eV.", "caution": "Some of these results are doubtful; see the notes after them.", "definitions": "The electron barrier is the sheet's conduction edge less the Fermi level, and the hole barrier the Fermi level less its valence edge. The spacing is between the two facing planes of atoms. The work of separation parts the two without letting either relax.", "free_sheet": {"structure": "puckered", "lattice_A": [3.959, 4.351], "ionisation_energy_eV": 5.134, "electron_affinity_eV": 2.996}, "values": {"electron_barrier_eV": 0.377, "hole_barrier_eV": 1.761, "work_function_of_slab_underside_eV": 4.894, "vacuum_level_change_on_adding_sheet_eV": -1.199, "rigid_work_of_separation_J_per_m2": 2.809, "spacing_between_outer_planes_A": 1.614}, "cells": [{"contact_thickness": "8 planes", "contact_strains": [0.0231, -0.0211], "area_A2": 34.45, "weight": 0.5, "values": {"electron_barrier_eV": 0.37, "hole_barrier_eV": 1.768, "work_function_of_slab_underside_eV": 4.901, "vacuum_level_change_on_adding_sheet_eV": -1.21, "rigid_work_of_separation_J_per_m2": 2.819, "spacing_between_outer_planes_A": 1.616}, "largest_force_eV_per_A": 0.005, "structure_from_learned_potential": {"cell_A": [[0.0, 4.351, 0.0], [-7.919, 0.0, 0.0], [0.0, 0.0, 26.491]], "symbols": ["Sn", "Sn", "S", "S", "Sn", "Sn", "S", "S", "Ru", "Ru", "Ru", "Ru", "Ru", "Ru", "Ru", "Ru", "Ru", "Ru", "Ru", "Ru", "Ru", "Ru", "Ru", "Ru", "Ru", "Ru", "Ru", "Ru", "Ru", "Ru", "Ru", "Ru"], "positions_A": [[-7.187, 2.473, 16.383], [-5.266, 4.52, 19.491], [-7.264, 2.871, 18.986], [-5.272, 5.163, 16.978], [-3.356, 2.471, 16.378], [-1.308, 4.597, 19.318], [-3.268, 2.872, 18.982], [-1.309, 5.081, 16.696], [-0.019, 0.03, 14.684], [-2.615, 0.034, 14.681], [-5.275, -0.03, 14.737], [-6.582, 2.167, 13.821], [-1.316, 2.188, 13.824], [-3.97, 2.166, 13.82], [-6.599, 0.0, 12.366], [-1.32, 0.0, 12.366], [-3.959, 0.0, 12.366], [-5.279, 2.175, 11.563], [-7.919, 2.175, 11.563], [-2.64, 2.175, 11.563], [-5.279, 0.0, 9.971], [-7.919, 0.0, 9.971], [-2.64, 0.0, 9.971], [-3.959, 2.175, 9.186], [-6.599, 2.175, 9.186], [-1.32, 2.175, 9.186], [-3.959, 0.0, 7.667], [-6.599, 0.0, 7.667], [-1.32, 0.0, 7.667], [-2.64, 2.175, 7.0], [-5.279, 2.175, 7.0], [-7.919, 2.175, 7.0]]}, "structure_after_dft": {"cell_A": [[0.0, 4.351, 0.0], [-7.919, 0.0, 0.0], [0.0, 0.0, 26.491]], "symbols": ["Sn", "Sn", "S", "S", "Sn", "Sn", "S", "S", "Ru", "Ru", "Ru", "Ru", "Ru", "Ru", "Ru", "Ru", "Ru", "Ru", "Ru", "Ru", "Ru", "Ru", "Ru", "Ru", "Ru", "Ru", "Ru", "Ru", "Ru", "Ru", "Ru", "Ru"], "positions_A": [[-7.133, 2.546, 16.34], [-5.279, 4.528, 19.496], [-7.277, 2.9, 18.94], [-5.279, 5.21, 16.984], [-3.424, 2.546, 16.34], [-1.32, 4.614, 19.289], [-3.281, 2.9, 18.941], [-1.32, 5.152, 16.643], [-0.029, 0.068, 14.684], [-2.611, 0.068, 14.684], [-5.279, -0.071, 14.804], [-6.578, 2.152, 13.794], [-1.32, 2.205, 13.823], [-3.98, 2.152, 13.794], [-6.599, 0.0, 12.377], [-1.32, 0.0, 12.377], [-3.959, 0.0, 12.377], [-5.279, 2.175, 11.571], [-7.919, 2.175, 11.571], [-2.64, 2.175, 11.571], [-5.279, 0.0, 9.971], [-7.919, 0.0, 9.971], [-2.64, 0.0, 9.971], [-3.959, 2.175, 9.196], [-6.599, 2.175, 9.196], [-1.32, 2.175, 9.196], [-3.959, 0.0, 7.658], [-6.599, 0.0, 7.658], [-1.32, 0.0, 7.658], [-2.64, 2.175, 7.007], [-5.279, 2.175, 7.007], [-7.919, 2.175, 7.007]]}}, {"contact_thickness": "10 planes", "contact_strains": [0.0231, -0.0211], "area_A2": 34.45, "weight": 0.5, "values": {"electron_barrier_eV": 0.384, "hole_barrier_eV": 1.754, "work_function_of_slab_underside_eV": 4.887, "vacuum_level_change_on_adding_sheet_eV": -1.188, "rigid_work_of_separation_J_per_m2": 2.799, "spacing_between_outer_planes_A": 1.612}, "largest_force_eV_per_A": 0.035, "structure_from_learned_potential": {"cell_A": [[0.0, 4.351, 0.0], [-7.919, 0.0, 0.0], [0.0, 0.0, 28.835]], "symbols": ["Sn", "Sn", "S", "S", "Sn", "Sn", "S", "S", "Ru", "Ru", "Ru", "Ru", "Ru", "Ru", "Ru", "Ru", "Ru", "Ru", "Ru", "Ru", "Ru", "Ru", "Ru", "Ru", "Ru", "Ru", "Ru", "Ru", "Ru", "Ru", "Ru", "Ru", "Ru", "Ru", "Ru", "Ru", "Ru", "Ru"], "positions_A": [[-11.273, 2.471, 18.724], [-9.23, 4.604, 21.664], [-11.188, 2.875, 21.33], [-9.23, 5.083, 19.042], [-7.187, 2.472, 18.724], [-5.271, 4.517, 21.835], [-7.27, 2.874, 21.328], [-5.271, 5.164, 19.322], [-0.019, 0.031, 17.029], [-2.614, 0.033, 17.026], [-5.275, -0.032, 17.081], [-6.582, 2.167, 16.164], [-1.316, 2.188, 16.168], [-3.97, 2.166, 16.165], [-6.599, 0.0, 14.715], [-1.32, 0.0, 14.715], [-3.959, 0.0, 14.715], [-5.279, 2.175, 13.898], [-7.919, 2.175, 13.898], [-2.64, 2.175, 13.898], [-5.279, 0.0, 12.335], [-7.919, 0.0, 12.335], [-2.64, 0.0, 12.335], [-3.959, 2.175, 11.554], [-6.599, 2.175, 11.554], [-1.32, 2.175, 11.554], [-3.959, 0.0, 9.971], [-6.599, 0.0, 9.971], [-1.32, 0.0, 9.971], [-2.64, 2.175, 9.186], [-5.279, 2.175, 9.186], [-7.919, 2.175, 9.186], [-2.64, 0.0, 7.661], [-5.279, 0.0, 7.661], [-7.919, 0.0, 7.661], [-1.32, 2.175, 7.0], [-3.959, 2.175, 7.0], [-6.599, 2.175, 7.0]]}, "structure_after_dft": {"cell_A": [[0.0, 4.351, 0.0], [-7.919, 0.0, 0.0], [0.0, 0.0, 28.835]], "symbols": ["Sn", "Sn", "S", "S", "Sn", "Sn", "S", "S", "Ru", "Ru", "Ru", "Ru", "Ru", "Ru", "Ru", "Ru", "Ru", "Ru", "Ru", "Ru", "Ru", "Ru", "Ru", "Ru", "Ru", "Ru", "Ru", "Ru", "Ru", "Ru", "Ru", "Ru", "Ru", "Ru", "Ru", "Ru", "Ru", "Ru"], "positions_A": [[-11.33, 2.532, 18.678], [-9.238, 4.607, 21.626], [-11.199, 2.896, 21.287], [-9.238, 5.143, 18.979], [-7.145, 2.533, 18.678], [-5.279, 4.525, 21.827], [-7.277, 2.896, 21.286], [-5.278, 5.212, 19.312], [-0.025, 0.069, 17.029], [-2.615, 0.069, 17.029], [-5.279, -0.081, 17.14], [-6.578, 2.153, 16.125], [-1.32, 2.204, 16.161], [-3.98, 2.153, 16.124], [-6.599, 0.0, 14.71], [-1.32, 0.0, 14.71], [-3.959, 0.0, 14.71], [-5.279, 2.175, 13.9], [-7.919, 2.175, 13.9], [-2.64, 2.175, 13.9], [-5.279, 0.0, 12.34], [-7.919, 0.0, 12.34], [-2.64, 0.0, 12.34], [-3.959, 2.175, 11.559], [-6.599, 2.175, 11.559], [-1.32, 2.175, 11.559], [-3.959, 0.0, 9.99], [-6.599, 0.0, 9.99], [-1.32, 0.0, 9.99], [-2.64, 2.175, 9.214], [-5.279, 2.175, 9.214], [-7.919, 2.175, 9.214], [-2.64, 0.0, 7.662], [-5.279, 0.0, 7.662], [-7.919, 0.0, 7.662], [-1.32, 2.175, 7.017], [-3.959, 2.175, 7.017], [-6.599, 2.175, 7.017]]}}], "notes_on_the_results": {"notes": ["the sheet is bound by over 2 J/m², so mixed states probably fill its gap, and the barriers only say where the free sheet's edges would lie"]}, "run_times": ["starting structure from the learned potential PET-MAD, 2 runs (32 to 38 atoms): 37 to 41 s each on 16 vCPUs (AMD EPYC).", "r²SCAN+rVV10 relaxation in our DFT code, 2 runs (32 to 38 atoms): 84 to 101 s each on 16 vCPUs (AMD EPYC).", "r²SCAN+rVV10 single point in our DFT code, 2 runs (32 to 38 atoms): 67 to 72 s each on 16 vCPUs (AMD EPYC).", "r²SCAN+rVV10 single points on the whole and its two parts in our DFT code, 2 runs (32 to 38 atoms): 72 to 128 s each on 16 vCPUs (AMD EPYC, Intel Xeon)."]}